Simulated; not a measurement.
{"formula": "UZr2F11", "space_group": "Ibam", "property": "altermagnetism and spin splitting", "method": {"name": "r²SCAN+U (U = 1 eV on uranium)", "program": "dft", "known_error": "Its classing of a given order agreed with a second analysis for all 137 antiferromagnets in our tests, so it is as sure as the calculated order and structure."}, "notes": ["These values belong to the calculated collinear order, which may well not be the real one, and another order would have others.", "The values leave out spin–orbit coupling.", "The remaining notes are on the crystal's structure and ground state.", "The moments on uranium are the spins alone, without the orbital moment, which opposes the spin and is usually as large or larger. The real moments on uranium, and their order, may be quite different, or they may vanish.", "In our tests on UO₂, CeO₂ and CeF₃, the gap in r²SCAN+U was about 1 to 3 eV too narrow (against the measured gaps in Chen and Kaltsoyannis, J. Phys. Chem. C 126, 11426, 2022; Lukens et al., Chemical Science, 2023; and Itoh et al., Journal of Luminescence, 2009).", "With spin–orbit coupling a gap in r²SCAN+U is usually too narrow, so it needn't be nearer the real one than the gap without.", "r²SCAN+U can choose the wrong magnetic order, or give one to a crystal that really has none."], "caution": "The crystal's structure or ground state is in some doubt; see the notes after the results.", "values": {"is_altermagnet": false, "largest_spin_moment_within_a_sphere_μB": 2.54}, "structure": {"cell": {"a": 7.821, "b": 10.147, "c": 11.07}, "sites": [["U", "4a", 0, 0, 0.25], ["Zr", "8j", 0.1319, 0.3197, 0], ["F", "4d", 0.5, 0, 0], ["F", "8j", 0.1303, 0.7202, 0], ["F", "16k", 0.1032, 0.1875, 0.1365], ["F", "16k", 0.2372, 0.0763, 0.3719]], "relaxed_in": "r²SCAN+U (U = 1 eV on uranium)", "starting_structure": "a calculated one from the Alexandria database"}, "ground_state": {"method": "r²SCAN+U", "program": "dft", "energy_above_hull_meV_per_atom": 13, "magnetic_order": "antiferromagnetic", "kind_of_order_is_decided_in_this_method": false}, "notes_on_the_results": {"notes": ["In the calculated order, spins are opposed in all of the U–U pairs at 5.54 Å and in all at 6.41 Å. The real crystal's pattern can be another.", "It isn't an altermagnet, since an inversion takes one spin's atoms to the other's, which makes the two spins' bands the same at every k-point. None of the orders that were searched is one.", "The remaining notes are on the crystal's structure and ground state.", "The magnetic order is undecided, since the lowest states are too close to rank with confidence."]}}